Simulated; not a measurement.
{"formula": "Y5Sc3Se8", "space_group": "R-3m", "property": "orbital make-up of the electronic states", "method": {"name": "r²SCAN, with Löwdin's projections of the states", "program": "our DFT code", "known_error": "In our tests on 61 crystals, our DFT code and VASP agreed within 0.05 eV on a centre and 1 point on a share nine times in ten, but another choice of orbitals often changes a share by 10 to 60% of itself, and typically moves a centre by 0.1 eV, or by 0.3 for an early metal's d and 0.7 for a metal's p."}, "notes": ["Our DFT code projects the states on free atoms' orbitals, made orthogonal by Löwdin's method, and our own script averages over energy, so counts and shares are approximate.", "A shell's centre is the mean energy of the middle 80% of its filled states, over all its element's atoms, and its marks are the means around their 10% and 90% points. Its count includes its share of the bonds, so a formally empty shell has one too.", "Energies are from the Fermi level, and states are counted down to −17 eV. A shell may have gaps between its marks, so its centre is a mean and needn't be a level. Weight in a distant band can pull a mark far out, and the centre too.", "Densities of states are of both spins, and are converged to about 5%, except beside narrow peaks and in dips. Those at the Fermi level are averaged over about 0.1 eV, so beside a steep edge they take in its tail.", "The rest of the states lies in shells that aren't named, such as most elements' outer s, or in no orbital, as between the atoms. Most metals' empty p shells aren't projected on, so their neighbours' counts and shares take in part of that weight.", "The d shells of Y and Sc are wide enough to take in part of the neighbours' states, so their weight in the filled states and at the Fermi level can be too high.", "These states are calculated without spin–orbit coupling, which would split Se 4p."], "structure": {"cell": {"a": 7.998, "c": 19.574}, "sites": [["Y", "3a", 0, 0, 0], ["Y", "3b", 0, 0, 0.5], ["Y", "9d", 0.5, 0, 0.5], ["Sc", "9e", 0.5, 0, 0], ["Se", "6c", 0, 0, 0.2552], ["Se", "18h", 0.1632, 0.8368, 0.5868]], "relaxed_in": "r²SCAN", "starting_structure": "a calculated one from the Alexandria database"}, "values": {"filled_shells": {"Y 4d": {"electrons_per_atom": 2.2, "centre_eV": null, "lower_mark_eV": null, "upper_mark_eV": -0.3}, "Sc 3d": {"electrons_per_atom": 2.0, "centre_eV": -3.03, "lower_mark_eV": null, "upper_mark_eV": -0.2}, "Se 4p": {"electrons_per_atom": 4.7, "centre_eV": -5.31, "lower_mark_eV": -6.6, "upper_mark_eV": -4.3}}, "states_at_the_fermi_level_per_eV_per_atom": 0.53, "mean_states_per_eV_per_atom_in_ranges_from_the_fermi_level": {"−1.5 to 0 eV": 0.31, "−0.3 to 0 eV": 0.51, "0 to 0.3 eV": 0.63, "0 to 1.5 eV": 1.02}, "shares_at_the_fermi_level_percent": {"Sc 3d": 43, "Y 4d": 42, "Se 4p": 7, "the rest": 8}, "states_at_the_fermi_level_per_eV_per_atom_of_its_element": {"Y 4d": 0.72, "Sc 3d": 1.23, "Se 4p": 0.071}}, "ground_state": {"method": "r²SCAN", "program": "our DFT code", "energy_above_hull_meV_per_atom": 27, "magnetic_order": "none"}, "notes_on_the_results": {"notes": ["Part of Y 4d lies far down, among the s bands, which pull its lower mark down to −11.3 eV, and can pull its centre too, which comes out at −3.98 eV, so neither is given as a value.", "Part of Sc 3d lies far down, among the s bands, which pull its lower mark down to −8.4 eV, so that isn't given as a value.", "Within 1.5 eV of the Fermi level the density of states, per eV and atom and averaged over about 0.1 eV, is highest (1.62) at +1.30 eV. Within 1.5 eV of the Fermi level it is lowest (0.13) at the lower end of that range."]}, "run_times": {"this_property": ["Our DFT code, r²SCAN single point with density of states (16 atoms, 6×6×6 k-mesh, 10×10×10 k-mesh for the density of states): 28 s on 16 vCPUs (AMD EPYC)."]}}